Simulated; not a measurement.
{"formula": "K3Bi3SnO8", "space_group": "R-3m", "property": "effective masses", "method": {"name": "r²SCAN without spin–orbit coupling or phonons, as the bare bands' conductivity masses, averaged over each edge's carriers at 300 K", "program": "The DFT code and BoltzTraP2 26.3.1", "known_error": "Without spin–orbit coupling, masses in compounds of Tl, Pb, Bi, Po or At can be far off, and in our tests on two lead chalcogenides were about four times the measured ones or more."}, "notes": ["A carrier's mass is the harmonic mean over directions.", "The distance to the next band is the least at one k-point, among the states within 0.1 eV of the edge.", "Spin–orbit coupling on its heavy atoms can change the masses markedly.", "Coordinates of k are in the reciprocal axes of the conventional cell.", "The remaining notes are on the crystal's structure and ground state.", "The gap in r²SCAN is typically 20 to 30% too narrow, by our tests.", "With spin–orbit coupling a gap in r²SCAN is usually too narrow, so it needn't be nearer the real one than the gap without."], "structure": {"cell": {"a": 7, "c": 18.871}, "sites": [["K", "9d", 0.5, 0, 0.5], ["Bi", "9e", 0.5, 0, 0], ["Sn", "3a", 0, 0, 0], ["O", "6c", 0, 0, 0.266], ["O", "18h", 0.1472, 0.8528, 0.0599]], "relaxed_in": "r²SCAN", "starting_structure": "a calculated one from the Alexandria database"}, "values": {"electron_mass_mₑ": 0.54, "electron_masses_by_direction_mₑ": {"in the ab plane": 0.39, "along c": 2.1}, "electron_density_of_states_mass_mₑ": 0.66, "effective_density_of_conduction_states_at_300_K_per_cm3": 1.4e+19, "conduction_bottom_at": "zone-boundary point k = (0, 0, 1.5)", "distance_to_the_next_conduction_band_eV": 1.1, "hole_mass_mₑ": 2.1, "hole_masses_by_direction_mₑ": {"in the ab plane": 1.6, "along c": 7.1}, "hole_density_of_states_mass_mₑ": 4.7, "effective_density_of_valence_states_at_300_K_per_cm3": 2.5e+20, "valence_top_at": "zone-boundary point k = (0.5, 0, 0.5)", "distance_to_the_next_valence_band_eV": 0.16}, "ground_state": {"method": "r²SCAN", "program": "dft", "energy_above_hull_meV_per_atom": 103, "magnetic_order": "none"}, "run_times": {"this_property": ["r²SCAN single point with band energies (15 atoms, 50 k-points, bands at 32 k-points): 13 s on 4 vCPUs (Intel Xeon).", "r²SCAN single point with band energies, 4 runs (15 atoms, 50 k-points): from 13 s (bands at 197 k-points) to 17 s (bands at 320 k-points) on 16 vCPUs (Intel Xeon), summing to 62 s.", "BoltzTraP2, band interpolation and Boltzmann transport (15 atoms, 4 bands, 442 irreducible k-points): 3 s on 4 vCPUs (AMD EPYC).", "Together these used 18 vCPU-minutes."]}}